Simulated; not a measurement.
{"formula": "NaAgS2O3·H2O", "space_group": "Pc", "property": "orbital make-up of the electronic states", "method": {"name": "r²SCAN, with Löwdin's projections of the states", "program": "our DFT code", "known_error": "In our tests on 61 crystals, our DFT code and VASP agreed within 0.05 eV on a centre and 1 point on a share nine times in ten, but another choice of orbitals often changes a share by 10 to 60% of itself, and typically moves a centre by 0.1 eV, or by 0.3 for an early metal's d and 0.7 for a metal's p."}, "notes": ["Our DFT code projects the states on free atoms' orbitals, made orthogonal by Löwdin's method, and our own script averages over energy, so counts and shares are approximate.", "A shell's centre is the mean energy of the middle 80% of its filled states, over all its element's atoms, and its marks are the means around their 10% and 90% points. Its count includes its share of the bonds, so a formally empty shell has one too.", "What a shell has below the lowest energy that is counted, as in the 2s bands of N, O and F, is left out, so its count can be short.", "Energies are from the valence-band top, and states are counted down to −12 eV. A shell may have gaps between its marks, so its centre is a mean and needn't be a level. Weight in a distant band can pull a mark far out, and the centre too.", "The shares of the highest filled and the lowest empty state are means over any states that are degenerate with them. Those within 0.3 eV can differ, since a flatter band nearby can outweigh that state.", "The remaining notes are on the crystal's structure and ground state.", "r²SCAN puts Cu's and Ag's filled d levels too high, so such a compound's gap is typically 0.8 to 1.5 eV too narrow, and can close."], "caution": "Some of these results are doubtful; see the notes after them.", "structure": {"cell": {"a": 7.712, "b": 9.174, "c": 7.729, "beta": 96.8}, "sites": [["Na", "2a", 0, 0.0117, 0], ["Na", "2a", 0.4916, 0.0572, 0.5101], ["Ag", "2a", 0.0295, 0.4344, 0.0439], ["Ag", "2a", 0.5363, 0.4487, 0.8248], ["H", "2a", 0.1489, 0.2062, 0.2972], ["H", "2a", 0.2853, 0.1993, 0.1678], ["H", "2a", 0.6766, 0.176, 0.821], ["H", "2a", 0.7792, 0.2215, 0.6736], ["S", "2a", 0.2005, 0.2, 0.7333], ["S", "2a", 0.2117, 0.4203, 0.7925], ["S", "2a", 0.7052, 0.2003, 0.1974], ["S", "2a", 0.7211, 0.4164, 0.1219], ["O", "2a", 0.0217, 0.1506, 0.7517], ["O", "2a", 0.1605, 0.1929, 0.1747], ["O", "2a", 0.236, 0.1812, 0.5515], ["O", "2a", 0.3302, 0.1265, 0.8559], ["O", "2a", 0.5286, 0.1737, 0.2442], ["O", "2a", 0.6605, 0.2109, 0.7011], ["O", "2a", 0.7344, 0.1113, 0.0438], ["O", "2a", 0.8394, 0.1762, 0.3438]], "relaxed_in": "r²SCAN", "starting_structure": "a calculated one from the Materials Project"}, "values": {"filled_shells": {"Ag 4d": {"electrons_per_atom": 9.9, "centre_eV": -2.93, "lower_mark_eV": -4.4, "upper_mark_eV": -1.4}, "H 1s": {"electrons_per_atom": 0.3, "centre_eV": -8.66, "lower_mark_eV": -9.6, "upper_mark_eV": -5.9}, "S 3p": {"electrons_per_atom": 3.0, "centre_eV": -4.34, "lower_mark_eV": -8.1, "upper_mark_eV": -0.9}, "O 2p": {"electrons_per_atom": 4.9, "centre_eV": -4.96, "lower_mark_eV": -8.6, "upper_mark_eV": -2.6}}, "shares_within_0.3_eV_of_the_valence_band_top_percent": {"S 3p": 55, "Ag 4d": 34, "O 2p": 7, "the rest": 4}, "shares_within_0.3_eV_of_the_conduction_band_bottom_percent": {"S 3p": 11, "O 2p": 5, "H 1s": 3, "Ag 4d": 1, "the rest": 80}, "shares_of_the_highest_filled_state_percent": {"S 3p": 58, "Ag 4d": 33, "O 2p": 6, "the rest": 2}, "shares_of_the_lowest_empty_state_percent": {"O 2p": 3, "H 1s": 3, "S 3p": 1, "Ag 4d": 1, "the rest": 92}}, "ground_state": {"method": "r²SCAN", "program": "our DFT code", "energy_above_hull_meV_per_atom": 47, "magnetic_order": "none"}, "notes_on_the_results": {"notes": ["The rest of the states lies in shells that aren't named, such as most elements' outer s, or in no orbital, as between the atoms. At the conduction-band bottom it is so large that the named shells are a poor description. Most metals' empty p shells aren't projected on, so their neighbours' counts and shares take in part of that weight."]}, "run_times": {"this_property": ["Our DFT code, r²SCAN single point with density of states (40 atoms, 48 k-points, 384-point k-mesh for the density of states): 3.2 min on 16 vCPUs (AMD EPYC)."]}}